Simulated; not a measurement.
{"formula": "Cu2CdSnTe3S", "space_group": "Cm", "property": "surface energy and band edges", "of": {"face": "(1 1 -1)", "terminations": ["Cu, with Te at 0.56 Å beneath it as cut", "Te, with Sn at 0.63 Å beneath it as cut"]}, "method": {"name": "r²SCAN+rVV10 on a slab, with HSE06 for the band edges that are marked so", "program": "dft", "known_error": "In our tests on ten faces, ionisation energies were on average 0.4 eV off in HSE06 and 0.8 in r²SCAN, and up to 1.1 and 1.7 too low (MgO), and seven faces' affinities 0.3 and 0.4 eV off on average, and up to 0.9 and 1.2; the surface energy is untested."}, "notes": ["The cut breaks 4.9 Cu–Te (2.57 to 2.62 Å), 2.5 Cd–Te (2.83 Å) and 2.5 Sn–Te (2.77 Å) bonds per nm², for the two new faces together.", "The slab's two sides differ, so its energy and stress are their means, and any pair of numbers is in the order of the terminations.", "The slab is bare and stoichiometric. A learned potential (PET-OMat) chose its cut and starting positions, from which r²SCAN+rVV10 relaxed it, with its middle held. A reconstruction may have been missed.", "The remaining notes are on the crystal's structure and ground state.", "The ground state's two gaps alone don't show whether spin–orbit coupling has inverted the bands.", "r²SCAN+rVV10 puts Cu's and Ag's filled d levels too high, so such a compound's gap is typically 0.6 to 1.1 eV too narrow, and can close."], "caution": "Some of these results are doubtful; see the notes after them.", "structure": {"cell": {"a": 8.544, "b": 8.569, "c": 7.3, "beta": 125.2}, "sites": [["Cu", "4b", 0, 0.2241, 0], ["Cd", "2a", 0.4687, 0, 0.4588], ["Sn", "2a", 0.0053, 0, 0.4693], ["Te", "2a", 0.6062, 0, 0.1873], ["Te", "4b", 0.1336, 0.25, 0.763], ["S", "2a", 0.101, 0, 0.2046]], "relaxed_in": "r²SCAN+rVV10", "starting_structure": "a calculated one from the Open Quantum Materials Database", "slab": {"atoms": 32, "thickness_A": 21.5, "surface_cell": {"a": 6.05, "b": 7.34, "gamma": 114.0}}}, "values": {"mean_surface_energy_J_per_m2": 0.56, "ionisation_energy_eV": [5.15, 4.8], "electron_affinity_eV": [4.97, 4.62], "ionisation_energy_hse06_eV": [5.65, 5.14], "electron_affinity_hse06_eV": [4.92, 4.41], "mean_tensile_surface_stress_averaged_over_directions_N_per_m": 0.5, "outer_atoms_move_out_from_slab_middle_A": [{"Cu": -0.95}, {"Te": -0.15}]}, "ground_state": {"method": "r²SCAN+rVV10", "program": "dft", "energy_above_hull_meV_per_atom": 32, "magnetic_order": "none"}, "notes_on_the_results": {"notes": ["Relaxing moves Cu atoms by up to 1.1 Å, so the values are of a face that has rearranged, and may no longer end as it was cut.", "The values leave out spin–orbit coupling, which takes the crystal's gap from 0.18 to 0.10 eV, and can move both band edges. If it inverts the bands, the real face may have states that cross the gap.", "Another cut of this face gives 0.54 J/m², as the mean of its two sides."]}, "run_times": {"this_property": ["The learned potential PET-OMat, first guess at the structure, which DFT may not use (8 atoms): 13 s on 4 vCPUs (Intel Xeon).", "The learned potential PET-OMat, screening and relaxations of candidate slabs, 4 runs (at most 128 atoms): from 40 s (1 face) to 4.4 min (13 faces) on 16 vCPUs, summing to 7.7 min.", "r²SCAN+rVV10 single point, 29 runs: from 19 s (24 atoms, 9 k-points, cell with vacuum) to 6.4 min (64 atoms, 40 k-points, cell with vacuum) on 16 vCPUs, summing to 55 min.", "r²SCAN+rVV10 single point, 5 runs: from 19 s (8 atoms, 128 k-points) to 80 s (8 atoms, 150 k-points) on 4 vCPUs, summing to 4.2 min.", "r²SCAN+rVV10 single point (40 atoms, 16 k-points, cell with vacuum): 5 s on one H100 GPU.", "r²SCAN+rVV10 relaxation in a fixed cell, 11 runs (cell with vacuum): from 48 s (24 atoms, 12 k-points, 6 steps) to 3.4 min (64 atoms, 8 k-points, 7 steps) on 16 vCPUs (AMD EPYC), summing to 21 min.", "HSE06 single point with band energies, 2 runs (8 atoms, 75 k-points): 33 s (bands at 3 k-points) and 54 s (bands at 5 k-points) on 16 vCPUs.", "HSE06 single point, 4 runs: from 97 s (8 atoms, 75 k-points) to 20 min (24 atoms, 9 k-points, cell with vacuum) on 16 vCPUs, summing to 44 min.", "HSE06 single point, 2 runs (48 atoms, 6 k-points, cell with vacuum): 42 to 50 min each on 32 vCPUs (AMD EPYC).", "r²SCAN+rVV10 single point with band energies, 2 runs (8 atoms, bands at 1 k-point): 21 s (100 k-points) and 24 s (75 k-points) on 4 vCPUs (Intel Xeon).", "r²SCAN+rVV10 single point with band energies, 4 runs (cell with vacuum): from 81 s (32 atoms, 20 k-points, bands at 20 k-points) to 4.2 min (64 atoms, 12 k-points, bands at 17 k-points) on 16 vCPUs (AMD EPYC), summing to 11 min.", "Together these used 86 vCPU-hours and 5 s of an H100.", "These runs were for 7 cuts of its faces together."]}}